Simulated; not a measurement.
{"formula": "Rb2BaIrO5", "space_group": "Immm", "property": "magnetic ground state among collinear orders", "method": {"name": "r²SCAN", "program": "dft", "known_error": "On insulators without a U in our tests, it told rightly whether a magnet has a net moment or is an antiferromagnet in 124 of 135, missed measured ordered moments by 0.4 μB on average, and gave an order to 9 of 22 that really have none. Its competing phases and elements may have used any of our builds. Put on one zero, their energies agreed within 0.13 meV per atom in nine of ten, but about one magnetic run in fifty ended in another state."}, "notes": ["The moments are spins alone, and a site's is that within a sphere whose radius is about 0.4 of its atom's shortest bond. That holds only a third to three quarters of a 4d or 5d ion's spin.", "A label such as O2 counts that element's sites, in the structure's order.", "The values with spin–orbit coupling rest on a further run, with no atom moved and the spins started along c. All the others leave it out.", "The magnetic orders were compared without spin–orbit coupling, which is strong on Ir, and can change which is lowest."], "caution": "Some of these results are doubtful; see the notes after them.", "values": {"magnetic_order": "antiferromagnetic", "kind_of_order_is_decided_in_this_method": true, "net_moment_μB_per_formula_unit": 0.0, "site_moments_μB": {"Ir": [1.03, -1.03], "O2": [0.23, -0.23]}, "with_spin_orbit": {"sizes_of_spin_moments_μB": {"Ir": 0.97, "O": {"from": 0.0, "to": 0.22}}}, "without_it_on_the_same_k_points": {"sizes_of_spin_moments_μB": {"Ir": 1.03, "O": {"from": 0.0, "to": 0.23}}}, "list_of_orders": [{"order": "the ground state's order (spins opposed in all of the Ir–Ir pairs at 3.89 Å, all at 5.98 Å and half at 7.52 Å)", "energy_meV_per_magnetic_atom": -46}, {"order": "spins opposed in all of the Ir–Ir pairs at 3.89 Å, half at 5.98 Å and half at 7.52 Å", "energy_meV_per_magnetic_atom": -46}, {"order": "spins opposed in all of the Ir–Ir pairs at 3.89 Å, none at 5.98 Å and half at 7.52 Å", "energy_meV_per_magnetic_atom": -45}, {"order": "spins opposed in none of the Ir–Ir pairs at 3.89 Å, all at 5.98 Å and half at 7.52 Å", "energy_meV_per_magnetic_atom": -10.2}, {"order": "parallel spins", "energy_meV_per_magnetic_atom": 0}]}, "structure": {"cell": {"a": 3.864, "b": 5.981, "c": 13.245}, "sites": [["Rb", "4i", 0, 0, 0.2806], ["Ba", "2b", 0, 0.5, 0.5], ["Ir", "2d", 0.5, 0, 0.5], ["O", "2c", 0.5, 0.5, 0], ["O", "8l", 0, 0.2676, 0.1016]], "relaxed_in": "r²SCAN", "starting_structure": "a calculated one from the Alexandria database"}, "ground_state": {"method": "r²SCAN", "program": "dft", "energy_above_hull_meV_per_atom": 4}, "notes_on_the_results": {"notes": ["By their coarse meshes of k-points, the list's energies can be several meV off.", "Spins are opposed in all of the Ir–Ir pairs at 3.86 Å. The spins form alternating (110) layers, 3.2 Å apart. The pairs that O bridges at over 140° are Ir–O–Ir at 3.86 Å (180°), all opposed.", "This is the lowest state found from seven collinear starts. The list's distances and energies, per Ir, are from rougher runs with fewer k-points, on the structure relaxed from parallel spins. With the two compared states relaxed and with the full k-points, this state lies 51 meV per Ir below parallel spins. The list leaves out further states, from −0.1 up.", "Without a U, the gap in r²SCAN of a compound with moments on an open d shell can be several times too narrow."]}}